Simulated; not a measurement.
{"formula": "Ba4As2Se", "space_group": "Fd-3m", "property": "lattice thermal conductivity", "of": {"temperature_K": 300}, "method": {"name": "the phonons' Boltzmann equation with three-phonon, four-phonon and isotope scattering, and wave-like tunnelling between branches, on forces from r²SCAN+rVV10", "program": "The DFT code, phono3py 4.13 and FourPhonon 1.3, with our own scripts for the force constants", "known_error": "In our test of r²SCAN near 300 K on 44 crystals that are bonded in three dimensions, it lay typically 13% above single crystals' measured values and 50% above polycrystals', and one in ten was off by a factor of 2."}, "notes": ["The crystal is taken as perfectly ordered, and any mixing of its elements on one kind of site, as in a solid solution, would usually lower the conductivity, and greatly if their masses differ widely.", "The conductivity is a mean over directions, for the perfect lattice as it is at 0 K, whether or not that survives to this temperature.", "The force constants were fitted to the forces in 44 randomly displaced supercells, with Born charges found by perturbation theory with r²SCAN.", "The strongest bonds set the cubic forces' share, which says little of a loosely held atom.", "The carriers' medians are weighted by the heat that each mode carries, and that of the free path needn't be the product of the other two. These medians follow whichever modes still carry the heat, so more scattering can raise them.", "Branches are counted from the lowest at each wavevector.", "The phonons' mesh has 729 wavevectors, and a listed mode's share of the heat is that of all its equivalent wavevectors together. The modes nearest Γ also stand for the longer waves that the mesh misses, so their shares, and those of the lowest frequencies, depend on the mesh.", "Tunnelling between branches is in the conductivity, and is left out of the shares of the heat and of the medians.", "Wavevectors q are in the reciprocal axes of the conventional cell.", "The remaining notes are on the crystal's structure and ground state.", "The gap in r²SCAN+rVV10 is typically 20 to 30% too narrow, by our tests."], "structure": {"origin_choice": 2, "cell": {"a": 13.628}, "sites": [["Ba", "32e", 0.2384, 0.2384, 0.2384], ["As", "16c", 0, 0, 0], ["Se", "8b", 0.375, 0.375, 0.375]], "relaxed_in": "r²SCAN+rVV10", "starting_structure": "a calculated one from the Alexandria database"}, "values": {"conductivity_W_per_m_K": 1.8, "isotopically_pure_conductivity_W_per_m_K": 1.8, "conductivity_in_100_nm_grains_W_per_m_K": 1.4, "frequency_below_which_heat_is_carried_in_100_nm_grains_cm-1": {"50%": 42, "90%": 90}, "percent_of_heat_by_the_lowest_three_branches_in_100_nm_grains": 40, "lattice_thermal_diffusivity_mm2_per_s": 2.0, "isochoric_heat_capacity_MJ_per_m3_K": 0.9, "heat_carriers": {"median_free_path_nm": 18, "median_speed_km_per_s": 1.4, "median_lifetime_ps": 13, "percent_of_heat_capacity_that_carries_half_the_heat": 3.8}, "frequency_below_which_heat_is_carried_cm-1": {"50%": 31, "90%": 84}, "percent_of_heat_by_frequency_cm-1": {"0 to 20": 30, "20 to 30": 19, "30 to 40": 9, "40 to 50": 10, "50 to 60": 11, "60 to 70": 5, "70 to 80": 4, "80 to 90": 4, "90 to 100": 3, "over 100": 4}, "percent_of_heat_by_branch": {"1": 14, "2": 20, "3": 17, "4": 2, "5": 7, "6": 7, "7 to 42": 33}, "modes_that_carry_the_most_heat": [{"branch": 3, "at": "q = (1/9, 1/9, 1/9)", "equivalent_wavevectors": 8, "frequency_cm-1": 15, "speed_km_per_s": 3.1, "lifetime_ps": 75, "percent_of_heat": 5.7}, {"branch": 3, "at": "q = (1/3, 1/9, 1/9)", "equivalent_wavevectors": 24, "frequency_cm-1": 26, "speed_km_per_s": 2.7, "lifetime_ps": 22, "percent_of_heat": 2.8}, {"branch": 3, "at": "q = (2/9, 2/9, 0)", "equivalent_wavevectors": 12, "frequency_cm-1": 23, "speed_km_per_s": 2.8, "lifetime_ps": 29, "percent_of_heat": 2.2}, {"branch": 3, "at": "q = (2/9, 0, 0)", "equivalent_wavevectors": 6, "frequency_cm-1": 15, "speed_km_per_s": 2.7, "lifetime_ps": 49, "percent_of_heat": 2.0}, {"branch": 1, "at": "q = (1/3, 1/9, 1/9)", "equivalent_wavevectors": 24, "frequency_cm-1": 10, "speed_km_per_s": 1.6, "lifetime_ps": 41, "percent_of_heat": 1.9}, {"branch": 2, "at": "q = (2/9, 2/9, 0)", "equivalent_wavevectors": 12, "frequency_cm-1": 11, "speed_km_per_s": 1.5, "lifetime_ps": 86, "percent_of_heat": 1.8}, {"branch": 2, "at": "q = (1/3, 1/3, 1/9)", "equivalent_wavevectors": 24, "frequency_cm-1": 16, "speed_km_per_s": 1.6, "lifetime_ps": 40, "percent_of_heat": 1.7}, {"branch": 2, "at": "q = (5/9, 1/3, 1/9)", "equivalent_wavevectors": 48, "frequency_cm-1": 22, "speed_km_per_s": 1.4, "lifetime_ps": 26, "percent_of_heat": 1.6}], "heat_capacity_weighted_anharmonic_linewidth_percent_of_frequency": 1.4, "cubic_forces_at_classical_thermal_displacements_percent_of_harmonic": 22, "four_phonon_percent_of_heat_carrying_phonons_scattering": 7, "tunnelling_percent_of_conductivity": 8}, "ground_state": {"method": "r²SCAN+rVV10", "program": "dft", "energy_above_hull_meV_per_atom": 126, "magnetic_order": "none"}, "notes_on_the_results": {"notes": ["The conductivity would be 8% higher without four-phonon scattering, and 5% lower in the relaxation-time approximation.", "Our own correction for the longest sound waves, which phono3py's mesh samples poorly, gives 6% of the conductivity.", "The grains' walls are taken to scatter every phonon. The conductivity in grains includes 0.15 W/(m K) of tunnelling, which was calculated again with the walls' scattering added to the modes' widths.", "Tunnelling isn't calculated again for the mean values without four-phonon scattering and with one isotope of each element, but is held at 0.15 W/(m K).", "By the fitted force constants, the lowest optical mode at Γ is 33 cm⁻¹, with 66% of its kinetic energy on Ba and 34% on As; and the lowest mode of the waves that double the cell, at L, is 18 cm⁻¹, moving the atoms mostly across the wavevector, with 73% of its kinetic energy on Ba and 21% on As. Under 40 cm⁻¹ the fit can be off by tens of cm⁻¹, and can hide a weak instability. A mode can be low because its atoms are heavy, so these shares needn't show which atom is held most loosely.", "A separate calculation of its harmonic spectrum, by frozen waves, found no imaginary mode at its own wavevectors."]}, "run_times": {"this_property": ["Drawing of randomly displaced supercells: 1 s on 4 vCPUs (AMD EPYC).", "r²SCAN+rVV10 single point, 48 runs: from 9 s (42 atoms, 4 k-points) to 51 s (70 atoms, 2×2×2 k-mesh) on 16 vCPUs, summing to 14 min.", "r²SCAN DFPT permittivity and Born charges with their ground state (14 atoms, 4×4×4 k-mesh, further k-points of its own for the field's response): 24 s on 16 vCPUs (AMD EPYC).", "phono3py and FourPhonon, phonon Boltzmann transport with three-phonon scattering and randomly sampled four-phonon processes, after a fit of force constants to given forces (14 atoms, 729 three-phonon q-points): 85 s on 16 vCPUs (AMD EPYC).", "Together these used 4.3 vCPU-hours."]}}